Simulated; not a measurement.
{"formula": "Tb3FeAlS7", "space_group": "P6_3", "property": "magnetic ordering temperature, exchange couplings and magnons", "method": {"name": "r²SCAN linear response, with a classical Monte Carlo", "program": "Our DFT code and UppASD 6.0.2"}, "notes": ["These values belong to the calculated collinear order, which may well not be the real one, and another order would have others.", "The spins are turned slightly, with all the electrons free to relax, and the energy is mapped on E = −Σ J e·e over pairs of unit vectors, so a positive J favours parallel spins.", "The Curie–Weiss temperature is much rougher than an ordering temperature, and can have the wrong sign where couplings compete.", "A coupling's neighbours are the number of such pairs that an atom of its first site has, on average.", "With the same couplings, quantum spins S would have mean-field and Curie–Weiss temperatures (S + 1)/S times as large as these classical ones.", "The remaining notes are on the crystal's structure and ground state.", "Tb is calculated as trivalent, with its 4f electrons held in the core, so their moment and levels are left out. Its PAW file is pslibrary's, regenerated with an added f projector that was set by agreement with VASP.", "r²SCAN can choose the wrong magnetic order, or give one to a crystal that really has none."], "caution": "Some of these results are doubtful; see the notes after them.", "values": {"neel_temperature_without_4f_moments_K": null, "mean_field_temperature_without_4f_moments_K": 279, "curie_weiss_temperature_without_4f_moments_K": -284, "model_keeps_the_order": true, "magnon_bandwidth_meV": 37, "fastest_magnon_speed_km_per_s": 18, "mean_spins_with_what_they_induce_μB": {"Fe": 3.89}, "chief_couplings": [{"pair": "Fe–Fe", "distance_Å": 3.07, "neighbours": 2, "spins": "opposed", "J_meV": -36.1}, {"pair": "Fe–Fe", "distance_Å": 6.15, "neighbours": 2, "spins": "parallel", "J_meV": -0.21}, {"pair": "Fe–Fe", "distance_Å": 9.22, "neighbours": 2, "spins": "opposed", "J_meV": -0.21}, {"pair": "Fe–Fe", "distance_Å": 10.11, "neighbours": 12, "spins": "opposed", "J_meV": {"from": -0.05, "to": -0.01}}]}, "structure": {"cell": {"a": 9.633, "c": 6.147}, "sites": [["Tb", "6c", 0.1542, 0.3776, 0], ["Fe", "2a", 0, 0, 0.1731], ["Al", "2b", "1/3", "2/3", 0.5761], ["S", "2b", "1/3", "2/3", 0.2133], ["S", "6c", 0.1018, 0.2374, 0.4138], ["S", "6c", 0.0914, 0.5698, 0.7296]], "relaxed_in": "r²SCAN", "starting_structure": "a calculated one from the Materials Project"}, "ground_state": {"method": "r²SCAN", "program": "our DFT code", "energy_above_hull_meV_per_atom": 13, "magnetic_order_without_4f_moments": "antiferromagnetic", "kind_of_order_is_decided_in_this_method": false}, "notes_on_the_results": {"notes": ["In this calculation it is an insulator. The 4f spins of Tb are left out, since those electrons are held in the core. So these results are for the other spins alone. In the real crystal the 4f spins couple to those, which can change the order, its temperature and its magnons, most where the other spins' own couplings are weak.", "All of one atom's couplings add up to: Fe +72.1 meV. In such a sum each counts as positive where it favours this order. The model fades them out between 7 and 14 Å, and each sum is of the faded ones, though the chief couplings are given whole. In the model, parallel spins lie 73 meV per spin above this order, with the structure held.", "In the model this order is stable against every small turn, so no spiral, canting or other order lies lower.", "In a classical Monte Carlo (UppASD) it orders at 10 K, against 279 K in mean field. Its couplings of over a twentieth of the strongest join the spins only into chains. The Monte Carlo's figure then rests on what little holds the order together, and on the shape of the sample that was simulated, so it isn't given as a value. Whether and where the real crystal orders would also depend on quantum fluctuations and on the anisotropy, which is left out.", "The magnons are from linear spin-wave theory without anisotropy. The long waves' speed in the slowest direction couldn't be settled.", "The response is on a k-mesh of 30 points, with a smearing of 0.05 eV.", "For Cr, Mn, Fe and Ni, r²SCAN's couplings are usually too strong (judging by Alaei et al., arXiv:2504.15764). Classical spins order too low, which partly hides that in the temperature.", "The remaining notes are on the crystal's structure and ground state.", "The crystal's relaxation moved far from the starting structure.", "The magnetic order is undecided, since the states that were compared may fill their orbitals differently.", "A distortion to a lower symmetry strains the crystal by up to 0.5% and shifts atoms by up to 0.04 Å, which is averaged out in the structure that is given.", "Without a U, the gap in r²SCAN of a compound with moments on an open d shell can be several times too narrow."]}, "run_times": {"this_property": ["Our DFT code, r²SCAN single point (48 atoms, 18 k-points, spin-polarised, light settings): 41 s on 16 vCPUs (AMD EPYC).", "Our DFT code, r²SCAN single point with exchange couplings (48 atoms, 30 k-points, spin-polarised): 7.8 min on 16 vCPUs (Intel Xeon).", "UppASD, classical Heisenberg Monte Carlo temperature scan with the model's ground state and spin waves (4 spins and 100 couplings per cell, supercells of some thousands of spins): 2.8 min on 2 vCPUs (AMD EPYC).", "Together these used 2.4 vCPU-hours."]}}